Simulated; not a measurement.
{"formula": "GaHfSbO6", "space_group": "P4_2nm", "property": "dielectric response", "method": {"name": "r²SCAN perturbation theory, at 0 K", "program": "dft", "known_error": "In our tests against measurements, in r²SCAN, electronic permittivities under 5, in transition metals' compounds, were typically 10% off (4 crystals), and static ones under 20 were 4% off (85, mostly measured at room temperature)."}, "notes": ["The indices and the reflectance, at normal incidence, hold well below the gap and above the vibrations, and the polarisability is by Clausius and Mossotti's relation. A single permittivity is a mean over directions, and the single index and the reflectance follow from the mean electronic permittivity. The principal indices are listed lowest first, and the birefringence is their spread.", "Tensors have x along a and y in the plane of a and b, and a Born tensor is that of the atom at its site's listed position, with a row for each direction of the field. An element's sites are numbered in the structure's order.", "The listed frequencies are harmonic, at Γ and transverse, with each degenerate set given once. Stability away from Γ wasn't calculated.", "The static permittivity is for a cell that keeps its shape, so it leaves out any part from a piezoelectric strain.", "The values leave out spin–orbit coupling.", "The remaining notes are on the crystal's structure and ground state.", "The gap in r²SCAN is typically 20 to 30% too narrow, by our tests."], "caution": "Some of these results are doubtful; see the notes after them.", "structure": {"cell": {"a": 4.693, "c": 9.307}, "sites": [["Ga", "2a", 0, 0, 0], ["Hf", "2a", 0, 0, 0.3317], ["Sb", "2a", 0, 0, 0.6669], ["O", "4c", 0.1878, 0.1878, 0.8328], ["O", "4c", 0.1988, 0.1988, 0.5064], ["O", "4c", 0.2002, 0.2002, 0.1621]], "relaxed_in": "r²SCAN", "starting_structure": "a calculated one from the Alexandria database"}, "values": {"static_permittivity": 15.7, "electronic_permittivity": 4.16, "ionic_permittivity": 11.5, "refractive_index": 2.04, "principal_refractive_indices": [2.001, 2.001, 2.113], "birefringence": 0.112, "reflectance_below_the_gap": 0.117, "electronic_polarisability_Å3_per_formula_unit": 12.5, "static_permittivity_tensor": [[16.3, 0, 0], [0, 16.3, 0], [0, 0, 14.3]], "electronic_permittivity_tensor": [[4.01, 0, 0], [0, 4.01, 0], [0, 0, 4.46]], "born_charges_e": [{"site": "Ga", "mean": 3.56, "tensor": [[3.46, -0.39, 0], [-0.39, 3.46, 0], [0, 0, 3.76]]}, {"site": "Hf", "mean": 5.43, "tensor": [[5.14, -0.49, 0], [-0.49, 5.14, 0], [0, 0, 6.0]]}, {"site": "Sb", "mean": 4.96, "tensor": [[4.86, -0.54, 0], [-0.54, 4.86, 0], [0, 0, 5.16]]}, {"site": "O1", "mean": -2.34, "tensor": [[-2.42, -1.0, -0.12], [-1.0, -2.42, -0.12], [-0.1, -0.1, -2.18]]}, {"site": "O2", "mean": -2.28, "tensor": [[-2.03, -0.72, -0.13], [-0.72, -2.03, -0.13], [-0.19, -0.19, -2.78]]}, {"site": "O3", "mean": -2.35, "tensor": [[-2.28, -0.94, 0.27], [-0.94, -2.28, 0.27], [0.35, 0.35, -2.5]]}], "infrared_active_frequencies_cm-1": [78, 133, 174, 216, 235, 248, 277, 290, 292, 312, 410, 422, 462, 511, 529, 551, 577, 578, 617, 641, 702, 790], "permittivity_that_each_adds": [0.31, 0.0, 1.31, 1.46, 0.4, 0.36, 2.67, 0.5, 0.01, 0.57, 2.3, 0.04, 0.03, 0.52, 0.03, 0.07, 0.04, 0.38, 0.49, 0.0, 0.0, 0.01], "other_optical_frequencies_cm-1": [134, 136, 209, 228, 249, 271, 340, 384, 414, 509, 536, 656, 680, 703, 810], "highest_polar_longitudinal_frequency_cm-1": 798}, "ground_state": {"method": "r²SCAN", "program": "dft", "energy_above_hull_meV_per_atom": 35, "magnetic_order": "none"}, "notes_on_the_results": {"notes": ["The k-mesh may be coarse for the vibrations. It wasn't refined further, since a small error in their forces would change the static permittivity by under 4%.", "Of the 11.5 that the ions add to the mean permittivity, 2.67 comes from the vibration at 277 cm⁻¹ (kinetic energy 73% O and 27% Sb), 2.30 from that at 410 cm⁻¹ (70% O and 28% Sb) and 1.46 from that at 216 cm⁻¹ (74% Ga, 13% O and 12% Sb). The lowest vibration that adds 0.1 or more is at 78 cm⁻¹ (78% Hf and 14% Sb), and adds 0.31. The polar vibrations' mean frequency, weighted by what each adds and taken over inverse squares, is 237 cm⁻¹.", "The lowest optical vibration's kinetic energy is 78% Hf and 14% Sb, and the highest one's 99% O."]}, "run_times": {"this_property": ["r²SCAN DFPT Γ-point phonons, permittivity and Born charges with their ground state (18 atoms, 75 k-points, further k-points of its own for the field's response): 76 s on 16 vCPUs (Intel Xeon)."]}}